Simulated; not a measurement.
{"material": "amorphous Y₀.₉Si₀.₁O₁.₅₅ on monolayer MoS₂", "family": "amorphous insulators on monolayer channels", "design": {"channel": "MoS2", "host": "Y", "guest": "Si", "share": 0.1, "nitrogen": 0}, "what": "one cell of amorphous Y₀.₉Si₀.₁O₁.₅₅", "formula": "Y36O62Si4", "method": "Quenched from the melt with the learned potential PET-MAD, which also gave the vibrations, and relaxed with its cell in r²SCAN (our DFT code). The gap with vibrations is from one snapshot, so its difference from the gap at rest is noisy. A gap is at Γ. It passes over one filled level for every 20 anions, and up to as many empty ones that are spread over fewer than ten atoms. The optical permittivity is from r²SCAN in VASP.", "check_against_measurements": {"summary": "This method failed its check, against 20 barriers for holes by photoemission on MoS₂ and WS₂ of one or more layers. A change of insulator was 1.31 eV off (root mean square), where 0.5 was allowed and predicting no change gives 1.28. The values were 1.0 eV off, and the worst, one each of TiO₂ and ZnO, 2.5 eV. Three changes of channel on silica were 0.95 eV off, against 0.57. Six conduction edges by internal photoemission were from 0.4 eV too low to 1.4 eV too high. These figures are from before hydrogen was tethered to the anions in the melt. The channel's gap, which the barrier for electrons subtracts, is unchecked, as are the density, the permittivity and the bonds.", "properties": {}}, "caveats": ["By our own rule, a cell is partly crystallised if its cations' strongest Bragg peak is over half a perfect crystal's. Glassy ones have 0.15 to 0.4 of it, and some lie between.", "The hybrid's gaps of these glasses can miss those of real films by about 2 eV either way. Silica's is 9.9 eV against a measured 8.9 (Afanas'ev and Stesmans, 2000)."], "quench_ps": 13.8, "partly_crystallised": false, "density_g_cm3": 4.839, "optical_permittivity_zz": 3.68, "gap_ev": {"r2scan": 4.085, "hse06": 5.083, "dielectric_dependent_pbe0": 6.014, "dielectric_dependent_pbe0_with_vibrations": 5.871}, "cations": {"Si": {"anions_around": 4.0, "median_bond_angstrom": 1.638}, "Y": {"anions_around": 6.583, "median_bond_angstrom": 2.291}}, "largest_force_left_ev_angstrom": 0.031, "structure_from_learned_potential": {"lattice_angstrom": [[11.5, 0.0, 0.0], [0.0, 11.5, 0.0], [0.0, 0.0, 11.5]], "sites_fractional": [["Y", 0.8173, 0.2858, 0.7578], ["O", 0.8674, 0.2711, 0.1064], ["Y", 0.5474, 0.4336, 0.3033], ["O", 0.5627, 0.3058, 0.4419], ["Y", 0.0279, 0.0528, 0.7691], ["O", 0.3672, 0.5668, 0.5566], ["O", 0.8781, 0.141, 0.6357], ["O", 0.18, 0.0853, 0.886], ["O", 0.4214, 0.9482, 0.7587], ["Y", 0.7816, 0.0935, 0.0094], ["Si", 0.9509, 0.2929, 0.9924], ["Y", 0.5246, 0.791, 0.7768], ["O", 0.1229, 0.8297, 0.9484], ["O", 0.1619, 0.5672, 0.9141], ["Y", 0.2871, 0.2123, 0.7743], ["O", 0.027, 0.7345, 0.2119], ["O", 0.1864, 0.6748, 0.4191], ["Y", 0.1485, 0.11, 0.084], ["Y", 0.6967, 0.1946, 0.5077], ["O", 0.5874, 0.5814, 0.461], ["O", 0.3591, 0.4262, 0.3502], ["O", 0.6667, 0.9513, 0.7671], ["Y", 0.2765, 0.9085, 0.8724], ["Y", 0.1987, 0.3319, 0.2857], ["Y", 0.0932, 0.8391, 0.3553], ["O", 0.7301, 0.4582, 0.7535], ["Y", 0.3154, 0.5367, 0.7593], ["Y", 0.5798, 0.8691, 0.1409], ["O", 0.4199, 0.9511, 0.2481], ["O", 0.13, 0.1614, 0.6628], ["O", 0.4547, 0.1971, 0.8762], ["O", 0.1529, 0.8985, 0.7111], ["O", 0.3246, 0.9874, 0.0529], ["O", 0.9159, 0.6122, 0.7305], ["Y", 0.8771, 0.9003, 0.5301], ["Si", 0.4948, 0.6267, 0.559], ["O", 0.7532, 0.764, 0.5233], ["Si", 0.7745, 0.8749, 0.8137], ["Y", 0.8823, 0.4112, 0.3247], ["Y", 0.0179, 0.2437, 0.5276], ["Y", 0.0404, 0.7512, 0.791], ["O", 0.2238, 0.2439, 0.453], ["Y", 0.2587, 0.7615, 0.5922], ["O", 0.4861, 0.5965, 0.2145], ["O", 0.6211, 0.048, 0.0956], ["Y", 0.4971, 0.6079, 0.0312], ["Y", 0.94, 0.0873, 0.2924], ["Y", 0.0387, 0.5841, 0.51], ["Y", 0.7526, 0.5973, 0.6178], ["O", 0.9061, 0.4096, 0.9228], ["O", 0.8539, 0.2372, 0.3946], ["O", 0.204, 0.3717, 0.8134], ["O", 0.0843, 0.2995, 0.0247], ["O", 0.2846, 0.9003, 0.4628], ["O", 0.2119, 0.5134, 0.1623], ["O", 0.2915, 0.7711, 0.1637], ["O", 0.8929, 0.9007, 0.3344], ["O", 0.4076, 0.4809, 0.9245], ["O", 0.2923, 0.2441, 0.1141], ["O", 0.9306, 0.1845, 0.8975], ["O", 0.3378, 0.7277, 0.7777], ["O", 0.079, 0.1954, 0.2435], ["Y", 0.8036, 0.5897, 0.8937], ["Y", 0.4629, 0.1613, 0.0644], ["O", 0.5536, 0.6075, 0.6875], ["Y", 0.4852, 0.9169, 0.4349], ["O", 0.4094, 0.3742, 0.701], ["O", 0.7291, 0.4785, 0.2386], ["Y", 0.3906, 0.3271, 0.5199], ["Y", 0.8992, 0.831, 0.108], ["O", 0.8518, 0.5497, 0.4516], ["O", 0.9366, 0.0282, 0.11], ["O", 0.4655, 0.7674, 0.5577], ["O", 0.9428, 0.6888, 0.9716], ["O", 0.8979, 0.8909, 0.7411], ["O", 0.5932, 0.8219, 0.3261], ["O", 0.7354, 0.7582, 0.1544], ["O", 0.5136, 0.7838, 0.9735], ["O", 0.0574, 0.4212, 0.3942], ["O", 0.805, 0.9149, 0.9452], ["Y", 0.1291, 0.6784, 0.064], ["Y", 0.7039, 0.3718, 0.0755], ["O", 0.6457, 0.5141, 0.9707], ["O", 0.0401, 0.0414, 0.4564], ["O", 0.0181, 0.7791, 0.5296], ["O", 0.547, 0.3128, 0.1495], ["Y", 0.2231, 0.0658, 0.5243], ["O", 0.6019, 0.0381, 0.5252], ["Y", 0.3124, 0.606, 0.2944], ["Y", 0.5375, 0.0853, 0.7139], ["Y", 0.0461, 0.47, 0.7866], ["Si", 0.3041, 0.914, 0.1758], ["O", 0.3779, 0.1482, 0.6124], ["O", 0.6959, 0.2532, 0.9232], ["O", 0.7252, 0.7416, 0.8029], ["O", 0.9623, 0.376, 0.6473], ["Y", 0.7232, 0.6941, 0.3417], ["O", 0.1808, 0.9653, 0.2241], ["O", 0.1448, 0.6042, 0.6728], ["Y", 0.5604, 0.3768, 0.8168], ["Y", 0.2452, 0.4074, 0.0051], ["O", 0.6456, 0.2449, 0.682]]}, "structure_after_r2scan": {"lattice_angstrom": [[11.73, 0.078, 0.072], [0.078, 11.333, -0.438], [0.072, -0.438, 11.129]], "sites_fractional": [["Y", 0.8195, 0.2828, 0.7515], ["O", 0.8645, 0.2755, 0.1086], ["Y", 0.5482, 0.422, 0.3001], ["O", 0.5667, 0.2723, 0.4083], ["Y", 0.0362, 0.0532, 0.745], ["O", 0.3599, 0.5807, 0.5505], ["O", 0.8821, 0.1244, 0.6267], ["O", 0.1854, 0.094, 0.8781], ["O", 0.427, 0.9609, 0.7729], ["Y", 0.7856, 0.0922, 0.9987], ["Si", 0.9507, 0.299, 0.995], ["Y", 0.5197, 0.7942, 0.7851], ["O", 0.1269, 0.8395, 0.9683], ["O", 0.1738, 0.5651, 0.9248], ["Y", 0.2915, 0.2009, 0.749], ["O", 0.0316, 0.7321, 0.2162], ["O", 0.1707, 0.6701, 0.4317], ["Y", 0.1484, 0.1098, 0.0815], ["Y", 0.7016, 0.1841, 0.4908], ["O", 0.5831, 0.5591, 0.4726], ["O", 0.3662, 0.4249, 0.3503], ["O", 0.6712, 0.9647, 0.7944], ["Y", 0.2724, 0.9129, 0.8761], ["Y", 0.1989, 0.349, 0.2827], ["Y", 0.0792, 0.8353, 0.3774], ["O", 0.7313, 0.4611, 0.7497], ["Y", 0.3103, 0.5366, 0.7591], ["Y", 0.6151, 0.8783, 0.1225], ["O", 0.3904, 0.9977, 0.294], ["O", 0.1495, 0.1422, 0.6336], ["O", 0.4535, 0.2107, 0.8659], ["O", 0.146, 0.8862, 0.7221], ["O", 0.3301, 0.9915, 0.0671], ["O", 0.9145, 0.609, 0.7236], ["Y", 0.8317, 0.9042, 0.5257], ["Si", 0.4909, 0.6215, 0.5684], ["O", 0.7267, 0.7562, 0.5103], ["Si", 0.7679, 0.8719, 0.8297], ["Y", 0.8861, 0.3997, 0.3129], ["Y", 0.0338, 0.2434, 0.518], ["Y", 0.0312, 0.757, 0.803], ["O", 0.23, 0.2553, 0.4437], ["Y", 0.2573, 0.7599, 0.6027], ["O", 0.5034, 0.6033, 0.2415], ["O", 0.6256, 0.0683, 0.0948], ["Y", 0.4885, 0.6121, 0.0488], ["Y", 0.9468, 0.083, 0.2876], ["Y", 0.0227, 0.5872, 0.5238], ["Y", 0.748, 0.5968, 0.6127], ["O", 0.8945, 0.4133, 0.9307], ["O", 0.8601, 0.2351, 0.3946], ["O", 0.205, 0.366, 0.8036], ["O", 0.0791, 0.3217, 0.0327], ["O", 0.2843, 0.8783, 0.4647], ["O", 0.24, 0.5258, 0.1684], ["O", 0.3115, 0.7821, 0.1798], ["O", 0.8766, 0.9089, 0.3297], ["O", 0.4068, 0.4882, 0.9212], ["O", 0.2879, 0.2459, 0.1123], ["O", 0.938, 0.1858, 0.893], ["O", 0.3381, 0.7349, 0.7882], ["O", 0.0777, 0.205, 0.2458], ["Y", 0.7951, 0.5964, 0.8972], ["Y", 0.4608, 0.1662, 0.0552], ["O", 0.5345, 0.5953, 0.7029], ["Y", 0.4872, 0.9232, 0.4502], ["O", 0.4067, 0.3701, 0.6843], ["O", 0.7253, 0.4705, 0.2412], ["Y", 0.4031, 0.3042, 0.5017], ["Y", 0.9026, 0.8219, 0.1191], ["O", 0.8475, 0.5362, 0.4548], ["O", 0.9386, 0.0227, 0.0984], ["O", 0.4782, 0.7666, 0.5688], ["O", 0.9479, 0.6842, 0.9658], ["O", 0.8919, 0.899, 0.7709], ["O", 0.5819, 0.838, 0.3062], ["O", 0.7408, 0.7326, 0.1462], ["O", 0.5199, 0.7817, 0.9825], ["O", 0.0523, 0.4203, 0.3994], ["O", 0.7743, 0.8917, 0.9761], ["Y", 0.1547, 0.6906, 0.0778], ["Y", 0.7022, 0.3755, 0.0611], ["O", 0.6375, 0.5207, 0.97], ["O", 0.0529, 0.0375, 0.4397], ["O", 0.9796, 0.7834, 0.5316], ["O", 0.5366, 0.3312, 0.1213], ["Y", 0.2391, 0.0625, 0.449], ["O", 0.6388, 0.0157, 0.5331], ["Y", 0.3243, 0.6149, 0.3237], ["Y", 0.5517, 0.0899, 0.7204], ["Y", 0.0457, 0.4752, 0.804], ["Si", 0.3068, 0.9288, 0.1957], ["O", 0.3996, 0.1196, 0.5733], ["O", 0.7007, 0.2417, 0.9072], ["O", 0.719, 0.7406, 0.7909], ["O", 0.9734, 0.3606, 0.6633], ["Y", 0.6842, 0.677, 0.3255], ["O", 0.1762, 0.9707, 0.236], ["O", 0.1402, 0.6092, 0.6855], ["Y", 0.557, 0.3933, 0.8023], ["Y", 0.2542, 0.4031, 0.0], ["O", 0.6448, 0.2505, 0.6657]]}, "run_times": ["r²SCAN and HSE06 on the channel in our DFT code, 2 runs (3 to 12 atoms): 8 to 30 s each on 16 vCPUs (AMD EPYC, Intel Xeon).", "melt, quench and vibrations of the glass with PET-MAD, 6 runs (102 atoms): 940 to 2,115 s each on 4 vCPUs (AMD EPYC, Intel Xeon).", "r²SCAN relaxation of the glass in our DFT code, 6 runs (102 atoms): 167 to 469 s each on 16 vCPUs (AMD EPYC, Intel Xeon).", "levels of the glass in our DFT code, once with HSE06 and twice with dielectric-dependent PBE0, 6 runs (102 atoms): 212 to 444 s each on 16 vCPUs (AMD EPYC, Intel Xeon).", "melt and quench of the film with PET-MAD, 16 runs (119 atoms): 603 to 2,166 s each on 4 vCPUs (AMD EPYC, Intel Xeon).", "relaxation of the sheet on the film with PET-MAD and D3, 16 runs (155 atoms): 311 to 675 s each on 4 vCPUs (AMD EPYC).", "r²SCAN+rVV10 relaxation of the stack in our DFT code, 16 runs (155 atoms): 56 to 250 s each on 16 vCPUs (AMD EPYC, Intel Xeon)."]}